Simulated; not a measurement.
{"formula": "MnPd6Au12", "space_group": "R-3", "property": "Bader charges", "method": {"name": "r²SCAN, with Bader's analysis of the density", "program": "our DFT code", "known_error": "In our tests on over 100 crystals, our DFT code's and VASP's mean charges of an element differed by 0.01 e in the median, and by about 0.3 e at most, in perchlorates, where our DFT code's match a calculation with all the electrons."}, "notes": ["Sites are numbered by element in the order of the structure's list, and are given only where an element's atoms differ by 0.05 e or more.", "A Bader charge is not an oxidation state: in a salt it's usually smaller, and in an alloy it also counts how the atoms share the space.", "Our own script averages the atoms' charges, and gives any maximum of the density on a bond between two like atoms of a non-metal or metalloid to those atoms.", "Electrons between the atoms, as in an electride, count as an atom's unless the density has a maximum there.", "The values leave out spin–orbit coupling.", "The remaining notes are on the crystal's structure and ground state.", "r²SCAN can give a metal moments that are too large, or that the real one lacks, and can choose the wrong order."], "values": {"mean_charges_e": {"Mn": 1.03, "Pd": -0.01, "Au": -0.08}, "charges_of_unlike_sites_e": {"Au1": -0.11, "Au2": -0.05}, "mean_basin_volumes_Å3": {"Mn": 9.9, "Pd": 15.3, "Au": 18.5}}, "structure": {"cell": {"a": 9.756, "c": 11.756}, "sites": [["Mn", "3a", 0, 0, 0], ["Pd", "18f", 0.0336, 0.4435, 0.706], ["Au", "18f", 0.0374, 0.1847, 0.8101], ["Au", "18f", 0.065, 0.8445, 0.4137]], "relaxed_in": "r²SCAN", "starting_structure": "a calculated one from the Alexandria database"}, "ground_state": {"method": "r²SCAN", "program": "our DFT code", "energy_above_hull_meV_per_atom": 60, "magnetic_order": "antiferromagnetic"}, "run_times": {"this_property": ["Our DFT code, r²SCAN single point with Bader charges (38 atoms, 5×5×5 k-mesh, spin-polarised): 4.5 min on 16 vCPUs (Intel Xeon)."]}}